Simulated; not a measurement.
{"formula": "Ag2SnSiTe4", "space_group": "Fmm2", "property": "relaxed structure and formation energy", "method": {"name": "r²SCAN+rVV10", "program": "dft", "known_error": "On compounds with a large volume per atom in our tests, it missed measured formation enthalpies by 0.06 eV per atom and volumes by 1.7% on average. Its competing phases and elements may have used any of our builds. Put on one zero, their energies agreed within 0.13 meV per atom in nine of ten, but about one magnetic run in fifty ended in another state."}, "notes": ["A learned potential took the relaxation's first steps, and DFT finished it. No distortion of lower symmetry was looked for, except any that an order of spins or orbitals brings, so the crystal may be unstable against one.", "The values with spin–orbit coupling rest on a further run, with no atom moved. All the others leave it out.", "The hull is built from a list of measured and predicted phases of these elements, in the same method. Most of those were relaxed by a learned potential and then loosely by DFT, which in a few left the potential's cell as it was.", "In our tests the cohesive energies of 22 transition metals missed by 0.4 eV per atom on average, and a compound carries its elements' errors in proportion.", "A label such as Te1 counts that element's sites, in the structure's order.", "The formation energy is relative to fcc Ag, grey Sn, diamond Si and trigonal Te.", "Our list of phases has no other structure of this formula, so none was compared.", "r²SCAN+rVV10 puts Cu's and Ag's filled d levels too high, so such a compound's gap is typically 0.6 to 1.1 eV too narrow, and can close."], "caution": "Some of these results are doubtful; see the notes after them.", "values": {"formation_energy_eV_per_atom": -0.079, "energy_above_hull_meV_per_atom": 71, "cohesive_energy_eV_per_atom": 3.16, "band_gap_eV": 0.47, "gap_is_direct": false, "least_direct_gap_eV": 0.5, "density_g_per_cm3": 5.82, "volume_Å3_per_atom": 31.11, "magnetic_order": "none", "formation_energy_with_spin_orbit_eV_per_atom": -0.07, "band_gap_with_spin_orbit_eV": 0.39, "least_direct_gap_with_spin_orbit_eV": 0.43, "dimensions_of_bonding": 3, "is_polar": true, "nearest_neighbours_Å": {"Si–Te": 2.49, "Ag–Te": 2.8, "Sn–Te": 2.99}, "neighbours": {"Ag": "4 Te (2 at 2.80 and 2 at 2.81 Å) [AgTe₄, with angles of 99, 100, 113 and 129°]", "Sn": "4 Te (2 at 2.99 and 2 at 3.02 Å) [SnTe₄, with angles of 93, 100 and 151°]", "Si": "4 Te (2 at 2.49 and 2 at 2.56 Å) [SiTe₄ tetrahedron, angles 105 to 118°]", "Te1": "1 Si at 2.49 Å, 2 Ag at 2.81 Å and 1 Sn at 3.02 Å", "Te2": "1 Si at 2.56 Å, 2 Ag at 2.80 Å and 1 Sn at 2.99 Å"}, "lowest_mixture_of_other_formulas": [{"formula": "SnSiTe3", "space_group": "P-31m", "share_of_atoms": 0.625, "formation_energy_eV_per_atom": -0.191, "structure_is_from": "OQMD"}, {"formula": "Ag2Te", "space_group": "P2_1/c", "share_of_atoms": 0.375, "formation_energy_eV_per_atom": -0.081, "structure_is_from": "the Materials Project"}], "energy_above_that_mixture_meV_per_atom": 71}, "structure": {"cell": {"a": 8.393, "b": 10.128, "c": 11.712}, "sites": [["Ag", "8b", 0.25, 0.25, 0], ["Sn", "4a", 0, 0, 0.2207], ["Si", "4a", 0, 0, 0.7647], ["Te", "8c", 0, 0.2112, 0.6557], ["Te", "8d", 0.2421, 0, 0.8972]], "relaxed_in": "r²SCAN+rVV10", "before_relaxation": {"source": "a calculated one from the Alexandria database", "space_group": "Fmm2", "cell": {"a": 8.644, "b": 10.171, "c": 11.967}, "sites": [["Ag", "8b", 0.25, 0.25, 0], ["Sn", "4a", 0, 0, 0.2225], ["Si", "4a", 0, 0, 0.7597], ["Te", "8c", 0, 0.2106, 0.6484], ["Te", "8d", 0.2366, 0, 0.8922]]}}, "notes_on_the_results": {"notes": ["With a gap as narrow as this crystal's, r²SCAN+rVV10 can put the wrong valley lowest, as it does in Ge.", "Through its 4 Te, Ag shares corners with 4 Ag (Ag–Te–Ag 97 to 129°), 4 Sn and 4 Si. Through its 4 Te, Sn shares corners with 8 Ag and 4 Si. Through its 4 Te, Si shares corners with 8 Ag and 4 Sn.", "No moments survive from a start with parallel spins.", "The band gap is indirect, from a point near k = (0, 0.5, 1) to the zone-boundary point k = (1, 0, 0). The least direct gap lies at the zone-boundary point k = (1, 0, 0). Here k is in the reciprocal axes of the conventional cell.", "Spin–orbit coupling changes the gap by at most a third, and on average narrows the direct gaps by under a third of the least one, so the bands are taken not to be inverted by it."]}, "run_times": {"relaxation_and_ground_state": ["The learned potential PET-MAD, first guess at the structure, which DFT may not use (8 atoms): 12 s on 4 vCPUs (AMD EPYC).", "r²SCAN+rVV10 single point, 4 runs (8 atoms): from 16 s (4×4×4 k-mesh) to 23 s (192 k-points) on 4 vCPUs (AMD EPYC), summing to 79 s.", "r²SCAN+rVV10 relaxation (8 atoms, 72 k-points, 9 steps): 41 s on 4 vCPUs (AMD EPYC).", "r²SCAN+rVV10 single point with band energies (8 atoms, 105 k-points, bands at 95 k-points): 14 s on 16 vCPUs (AMD EPYC).", "r²SCAN+rVV10 single point with band energies (8 atoms, 105 k-points, bands at 15 k-points): 28 s on 4 vCPUs (AMD EPYC).", "r²SCAN+rVV10+SOC single point with band energies, 2 runs (8 atoms, 4×4×4 k-mesh): 15 s (bands at 10 k-points) and 19 s (with a search for the band edges over many further k-points) on 16 vCPUs (AMD EPYC).", "Together these used 23 vCPU-minutes."]}}